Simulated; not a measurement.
{"title": "Electromigration barriers: the Si vacancy on Ni2Si(100)", "crystal": {"formula": "Ni2Si", "structure": "δ phase", "space group": "Pnma (62)", "r²SCAN conventional cell's edges in Å, and its angles": [4.932, 3.698, 7.009, 90.0, 90.0, 90.0]}, "face": "An ideal cut, bare and relaxed, with no search for a reconstruction or segregation. It has Ni outermost. Of this plane's 4 ideal cuts it's the lowest in r²SCAN, at the exact composition. Of the 5 densest lattice planes that were compared, this has the lowest r²SCAN surface energy, as the mean of a cut's two sides. Those cuts are all between whole layers. A face with only part of its top layer wasn't among them, and can be lower.", "method": "Plane-wave PAW DFT, in a periodic slab of 92 atoms, 8.6 Å thick, with its lowest layers held, about 15 Å of vacuum and a dipole correction, at the perfect crystal's lattice at 0 K, with no spin–orbit coupling or zero-point energy. The learned potential PET-MAD proposed the starting structures, and gives none of the values. Structures and vibrations are r²SCAN's, without spin, with 0.25 eV of Gaussian smearing and k-points about 0.22 Å⁻¹ apart. Energies are single points on an interpolated mesh that is twice as fine, extrapolated from 0.15 eV of smearing to none, each with a search for lower electronic and magnetic states at 0.31 Å⁻¹. PBEsol and RPBE take those structures, scaled to their own volumes of the crystal. The smooth cutoff's middle is 480 eV in r²SCAN and 360 eV in the others. The vibrations of form 2, form 4, form 3, the saddle of hop 2, the saddle of hop 3, the saddle of hop 6 and the saddle of hop 7 were run separately, in 68 minutes on an H100, and aren't among its listed runs.", "lab_check": "This method missed its lab check. The main method differed from 11 measured barriers of a metal's own adatom, on faces of Al, Cu, Ir, Rh and W, by 22% on average (9 too high), and gave no value for 1 more. Our limit for passing is 20%. Vacancies, formation energies and compounds' faces are unchecked.", "our_tests": "In r²SCAN, on pure metals, larger slabs moved 47 defects' easiest barriers on average by 5% of their mean size (0.29 eV at most, and 8 by over 10%), their formation energies by 10% (0.22 eV, and 22), and 39 activation energies by 4% (0.28 eV, and 7). Denser k-points moved barriers and activation energies by under 1% on average, and δD's prefactor by up to twofold. Compounds' faces weren't tested so. A search can miss a lower form or route. ", "about": "As this defect travels it carries 1 Si atom the other way. A migration barrier is the highest saddle of the lowest route found on which the defect advances without end, over the lowest form that has the same atoms, which needn't lie on that route. How much it carries depends on its number too, so the activation energy adds its formation energy, with atoms taken from or given to the bulk. That is an effective energy at 300 °C, with the chemical potentials that the bulk's single defects set at the exact composition. δD is its number per area in equilibrium, with its vibrations' entropy, times its diffusion coefficient and an atom's volume, on a terrace with no steps or thermal expansion. Neither δD nor the activation energy is given where it forms for under 0.15 eV in this slab, since a face with so cheap a defect wouldn't stay as it was cut. Rates are from classical harmonic transition-state theory, with the forms in equilibrium with each other, and are poor for barriers under about 0.15 eV. All methods use r²SCAN's vibrations of all the free atoms, in which any mode under 0.7 THz counts as that, but for a saddle's unstable one. Diffusion is that of a walk on the listed hops. A hop with no prefactor of its own takes that of r²SCAN's limiting one, and a form with no vibrations of its own takes the entropy of r²SCAN's lowest. The walk's count of parallel paths can be threefold off. The temperatures stand for a working chip, an accelerated test and the hottest step in making its wiring, at zero pressure. The current's force isn't calculated here. Lengths are in Å, volumes in Å³, charges in e and moments in μB. Bader charges are rough, and are left out where the program found their basins unstable. In r²SCAN the Si vacancy on (100) rests at 0 K as Ni vacancy and Ni on Si's site, which is 0.27 eV lower, and its barrier counts from there.", "search": {"about": "The potential tried hops of near atoms of either element into an empty site, and of two in a chain where one alone fell back. The defect had to stay within about 5 Å across, with at most three further misplaced atoms or empty sites, and no deeper than 1.6 Å. It sought no saddle over 7 eV. r²SCAN screened the likely hops by single points, and refined the lowest routes by climbing-image elastic bands.", "on the potential": {"forms": 60, "elastic bands": 238}, "in r²SCAN": {"single points": 44, "relaxations": 11, "elastic bands": 10}}, "supercell": [[7.3951, -7.0088, 0.0], [7.3951, 7.0088, 0.0], [0.0, 0.0, 24.0]], "top layers of the clean face, in r²SCAN": {"Si": {"mean Bader charge": 0.42}, "Ni": {"mean Bader charge": -0.31}}, "forms, with energies over each method's lowest": [{"form": 1, "energy, eV": {"r²SCAN": 0.0, "PBEsol": 0.0, "RPBE": 0.0}, "in r²SCAN": {"parts": [{"part": "Ni vacancy", "site's depth under the top": 0.0, "neighbours": {"Ni": "1 at 2.27, 1 at 2.29, 2 at 2.45, 1 at 2.66", "Si": "2 at 2.47"}, "neighbours in the perfect cell": {"Si": "1 at 2.29, 2 at 2.30", "Ni": "1 at 2.42, 2 at 2.46, 1 at 2.60"}, "neighbours' mean Bader charges": {"Ni": -0.22, "Si": 0.43}}, {"part": "Ni on Si's site", "site's depth under the top": 0.7, "neighbours": {"Ni": "1 at 2.30, 2 at 2.34, 1 at 2.39, 2 at 2.48"}, "Bader charge": 0.1, "moment": 0.93}], "the parts' distances from each other, from an antisite's lattice site": [2.29], "structure": {"elements, in order": "Si16Ni24Si15Ni36", "positions": [[10.1683, -0.8016, 6.6928], [8.3195, -4.306, 7.089], [10.1683, -2.7029, 9.1586], [0.9244, 0.8015, 9.5548], [13.8659, -0.8016, 6.6928], [4.622, 2.7028, 7.089], [6.4708, 4.3059, 9.1586], [4.622, 0.8015, 9.5548], [2.7732, -0.8016, 6.6928], [8.3195, 2.7028, 7.089], [10.1683, 4.3059, 9.1586], [8.3195, 0.8015, 9.5548], [6.4708, -0.8016, 6.6928], [4.622, -4.306, 7.089], [6.4708, -2.7029, 9.1586], [12.0171, 0.8015, 9.5548], [10.1683, -3.0844, 6.5], [0.9244, 0.4201, 7.2818], [8.3195, -2.0608, 7.9145], [2.7732, 2.0608, 8.3331], [10.1683, -0.4201, 8.9658], [8.3195, -3.9245, 9.7476], [6.4708, 3.9244, 6.5], [4.622, 0.4201, 7.2818], [12.0171, -2.0608, 7.9145], [6.4708, 2.0608, 8.3331], [13.8659, -0.4201, 8.9658], [4.622, 3.0843, 9.7476], [10.1683, 3.9244, 6.5], [8.3195, 0.4201, 7.2818], [8.3195, 4.948, 7.9145], [10.1683, 2.0608, 8.3331], [2.7732, -0.4201, 8.9658], [8.3195, 3.0843, 9.7476], [6.4708, -3.0844, 6.5], [12.0171, 0.4201, 7.2818], [4.622, -2.0608, 7.9145], [6.4708, -4.948, 8.3331], [6.4708, -0.4201, 8.9658], [4.622, -3.9245, 9.7476], [10.1495, -0.8025, 11.582], [8.3195, -4.2941, 12.0891], [10.1508, -2.5877, 14.4626], [13.8511, -0.7894, 11.5695], [4.6019, 2.747, 12.0646], [6.4299, 4.3545, 14.2163], [4.5804, 0.7923, 14.4481], [2.7878, -0.7892, 11.5695], [8.3197, 2.7608, 12.0656], [2.8148, -2.6542, 14.2169], [8.3202, 0.8133, 14.4687], [6.4898, -0.8024, 11.5822], [4.6421, -4.2617, 12.0648], [6.4888, -2.5874, 14.4611], [12.0588, 0.792, 14.4482], [8.3195, -1.4364, 10.3254], [2.7815, 1.4704, 10.7881], [10.1489, -3.0869, 11.3954], [0.9243, 0.4158, 12.1265], [8.3197, -1.9987, 12.756], [2.7816, 1.9712, 13.2884], [10.171, -0.3814, 13.801], [8.3197, -3.866, 14.3854], [8.3198, -1.3705, 15.0965], [12.0098, -1.446, 10.3368], [6.4844, 1.4837, 10.7925], [6.4684, 3.9461, 11.441], [4.648, 0.4504, 12.1329], [11.9545, -2.0223, 12.7668], [6.4464, 2.0206, 13.3091], [13.8841, -0.4275, 13.7637], [4.5772, 3.0967, 14.4509], [12.0327, -1.4086, 15.0679], [8.3195, 5.5515, 10.3779], [10.1548, 1.4838, 10.7925], [10.1709, 3.9462, 11.4411], [8.3197, 0.471, 12.1665], [8.3198, 5.0119, 12.9168], [10.1929, 2.0204, 13.3092], [2.7555, -0.4275, 13.7639], [8.3199, 3.0973, 14.4083], [8.32, 7.8486, 14.4774], [4.6295, -1.4459, 10.337], [6.4622, -5.5384, 10.7882], [6.4901, -3.0868, 11.3956], [11.9912, 0.4504, 12.133], [4.6846, -2.022, 12.7672], [6.4627, -5.0376, 13.2884], [6.4687, -0.3805, 13.8009], [4.6674, -3.9122, 14.4508], [4.6072, -1.4081, 15.0681]]}}}, {"form": 2, "energy, eV": {"r²SCAN": 0.15, "PBEsol": 0.02, "RPBE": 0.07}, "in r²SCAN": {"parts": [{"part": "Ni vacancy", "site's depth under the top": 0.0}, {"part": "Ni on Si's site", "site's depth under the top": 0.6}], "the parts' distances from each other, from an antisite's lattice site": [2.3], "its vibrations' entropy over form 1's, in k": -0.7, "its share of these defects at 300 °C": 0.04}}, {"form": 3, "energy, eV": {"r²SCAN": 0.21, "PBEsol": 0.12, "RPBE": 0.15}, "in r²SCAN": {"parts": [{"part": "Ni vacancy", "site's depth under the top": 0.0}, {"part": "Ni on Si's site", "site's depth under the top": 0.7, "moment": 0.87}], "the parts' distances from each other, from an antisite's lattice site": [4.35], "its vibrations' entropy over form 1's, in k": -0.3, "its share of these defects at 300 °C": 0.02}}, {"form": 4, "energy, eV": {"r²SCAN": 0.27, "PBEsol": 0.2, "RPBE": 0.08}, "in r²SCAN": {"parts": [{"part": "Si vacancy", "site's depth under the top": 0.7}], "its vibrations' entropy over form 1's, in k": 2.6, "its share of these defects at 300 °C": 0.05}}, {"form": 5, "energy, eV": {"r²SCAN": 0.66, "PBEsol": 0.62, "RPBE": 0.48}, "in r²SCAN": {"parts": [{"part": "Si vacancy", "site's depth under the top": 0.6}]}}, {"form": 6, "energy, eV": {"r²SCAN": 0.72, "PBEsol": 0.62, "RPBE": 0.55}, "in r²SCAN": {"parts": [{"part": "Si vacancy", "site's depth under the top": 0.7}, {"part": "Si on Ni's site", "site's depth under the top": 0.0}, {"part": "Ni on Si's site", "site's depth under the top": 0.6}], "the parts' distances from each other, from an antisite's lattice site": [2.29, 3.89, 2.3]}}, {"form": 7, "energy, eV": {"r²SCAN": 1.11, "PBEsol": 0.95, "RPBE": 0.99}, "in r²SCAN": {"parts": [{"part": "Ni vacancy", "site's depth under the top": 0.7}, {"part": "Si on Ni's site", "site's depth under the top": 0.0}, {"part": "Ni on Si's site", "site's depth under the top": 0.6}, {"part": "Ni on Si's site", "site's depth under the top": 0.6}], "the parts' distances from each other, from an antisite's lattice site": [2.6, 2.25, 2.25, 2.3, 2.3, 3.7]}}, {"form": 8, "energy, eV": {"r²SCAN": 1.17, "PBEsol": 1.11, "RPBE": 1.01}, "in r²SCAN": {"parts": [{"part": "Si vacancy", "site's depth under the top": 0.6}, {"part": "Si on Ni's site", "site's depth under the top": 0.0}, {"part": "Ni on Si's site", "site's depth under the top": 0.6}], "the parts' distances from each other, from an antisite's lattice site": [2.3, 3.7, 2.3]}}, {"form": 9, "energy, eV": {"r²SCAN": 1.26, "PBEsol": 1.25, "RPBE": 1.09}, "in r²SCAN": {"parts": [{"part": "Si vacancy", "site's depth under the top": 0.6}, {"part": "Si on Ni's site", "site's depth under the top": 0.0}, {"part": "Ni on Si's site", "site's depth under the top": 0.7, "moment": 0.66}], "the parts' distances from each other, from an antisite's lattice site": [2.3, 3.89, 2.29]}}, {"form": 10, "energy, eV": {"r²SCAN": 1.41, "PBEsol": 1.3, "RPBE": 1.19}, "in r²SCAN": {"parts": [{"part": "Ni vacancy", "site's depth under the top": 1.3}, {"part": "Si on Ni's site", "site's depth under the top": 0.0}, {"part": "Ni on Si's site", "site's depth under the top": 0.7, "moment": 0.7}, {"part": "Ni on Si's site", "site's depth under the top": 0.6}], "the parts' distances from each other, from an antisite's lattice site": [2.46, 2.31, 2.32, 2.29, 2.3, 3.89], "other atoms far off any site, with that distance": [["Si", 0.66]]}}], "hops, with energies likewise": [{"hop": 1, "from form": 6, "to form": 2, "moves": ["Si goes 2.58 Å, from Ni's site to Si's site"], "saddle, eV": {"r²SCAN": 1.12, "PBEsol": 0.96, "RPBE": 0.93}}, {"hop": 2, "from form": 2, "to form": 5, "moves": ["Ni goes 2.57 Å, from Si's site to Ni's site"], "saddle, eV": {"r²SCAN": 1.2, "PBEsol": 1.23, "RPBE": 1.1}, "r²SCAN Vineyard prefactor from form 1, THz": 54.0}, {"hop": 3, "from form": 8, "to form": 2, "moves": ["Si goes 2.27 Å, from Ni's site to Si's site"], "saddle, eV": {"r²SCAN": 1.41, "PBEsol": 1.33, "RPBE": 1.26}, "r²SCAN Vineyard prefactor from form 1, THz": 22.0}, {"hop": 4, "from form": 10, "to form": 6, "moves": ["Ni goes 1.89 Å, from Si's site to Ni's site"], "saddle, eV": {"r²SCAN": 1.43, "PBEsol": 1.3, "RPBE": 1.19}}, {"hop": 5, "from form": 8, "to form": 7, "moves": ["Ni goes 1.79 Å, from Ni's site to Si's site"], "saddle, eV": {"r²SCAN": 1.5, "RPBE": 1.32}, "r²SCAN Vineyard prefactor from form 1, THz": 13.0}, {"hop": 6, "from form": 9, "to form": 1, "moves": ["Si goes 2.3 Å, from Ni's site to Si's site"], "saddle, eV": {"r²SCAN": 1.47, "PBEsol": 1.43, "RPBE": 1.32}, "r²SCAN Vineyard prefactor from form 1, THz": 74.0}, {"hop": 7, "from form": 9, "to form": 6, "moves": ["Ni goes 2.07 Å, from Si's site to Ni's site", "Ni goes 2.07 Å, from Ni's site to Si's site"], "saddle, eV": {"r²SCAN": 1.55, "PBEsol": 1.46, "RPBE": 1.3}, "r²SCAN Vineyard prefactor from form 1, THz": 120.0}, {"hop": 8, "from form": 5, "to form": 4, "moves": ["Si goes 3.95 Å, from Si's site to Si's site", "Ni swings aside and back"], "saddle, eV": {"r²SCAN": 2.3, "PBEsol": 2.28, "RPBE": 1.85}}, {"hop": 9, "from form": 4, "to form": 5, "moves": ["Si goes 3.99 Å, from Si's site to Si's site"], "saddle, eV": {"r²SCAN": 2.64, "PBEsol": 2.67, "RPBE": 2.24}, "r²SCAN Vineyard prefactor from form 1, THz": 420.0}], "directions": {"along [010]": {"the hops in one period of r²SCAN's route, each in some orientation and sense": [5, 5, 3, 2, 2, 3], "limiting hop": {"r²SCAN": 5, "PBEsol": 5, "RPBE": 6}, "migration barrier, eV": {"r²SCAN": 1.5, "RPBE": 1.32}, "form 1 isn't on this route, whose barrier from its own lowest form is, in eV": {"r²SCAN": 1.35, "PBEsol": 1.34, "RPBE": 1.25}, "each method's limiting saddle over the plain Si vacancy on (100), eV": {"r²SCAN": 1.23, "PBEsol": 1.16, "RPBE": 1.24}, "activation energy, with its formation, eV": {"r²SCAN": 2.95, "PBEsol": 2.88, "RPBE": 2.68, "spread": "0.27 eV, or 9% of their mean size"}, "rates": {"r²SCAN unstable mode, i THz": 2.7, "r²SCAN Vineyard prefactor from form 1, in the fixed cell, THz": 13.0, "prefactor in a method with another limiting hop or lowest form, from r²SCAN's vibrations of those, as used, THz": {"RPBE": 74.0}, "log10 of the passages over one such saddle each way, per second, over the number of defects in the lowest form": {"100 °C": {"r²SCAN": -7.2, "PBEsol": -5.3, "RPBE": -4.0, "spread": 3.2}, "300 °C": {"r²SCAN": -0.1, "PBEsol": 1.1, "RPBE": 2.3, "spread": 2.4}, "400 °C": {"r²SCAN": 1.9, "PBEsol": 2.9, "RPBE": 4.0, "spread": 2.1}}}, "log10 of the defect's own diffusion coefficient at 300 °C, in cm²/s": {"r²SCAN": -14.8, "PBEsol": -14.2, "RPBE": -13.6}, "log10 of δD, in cm³/s": {"100 °C": {"r²SCAN": -49.7, "PBEsol": -49.3, "RPBE": -45.8, "spread": 3.9}, "300 °C": {"r²SCAN": -35.7, "PBEsol": -35.6, "RPBE": -33.2, "spread": 2.5}, "400 °C": {"r²SCAN": -31.8, "PBEsol": -31.7, "RPBE": -29.7, "spread": 2.1}}, "limiting saddle, in r²SCAN": {"moving atoms": [{"element": "Ni", "off the straight line": 0.13, "neighbours": {"Si": "1 at 2.24, 1 at 2.42", "Ni": "1 at 2.34, 1 at 2.41, 1 at 2.60, 1 at 2.69"}, "Bader charge": -0.04}], "structure": {"elements, in order": "Si16Ni24Si15Ni36", "positions": [[10.1683, -0.8016, 6.6928], [8.3195, -4.306, 7.089], [10.1683, -2.7029, 9.1586], [0.9244, 0.8015, 9.5548], [13.8659, -0.8016, 6.6928], [4.622, 2.7028, 7.089], [6.4708, 4.3059, 9.1586], [4.622, 0.8015, 9.5548], [2.7732, -0.8016, 6.6928], [8.3195, 2.7028, 7.089], [10.1683, 4.3059, 9.1586], [8.3195, 0.8015, 9.5548], [6.4708, -0.8016, 6.6928], [4.622, -4.306, 7.089], [6.4708, -2.7029, 9.1586], [12.0171, 0.8015, 9.5548], [10.1683, -3.0844, 6.5], [0.9244, 0.4201, 7.2818], [8.3195, -2.0608, 7.9145], [2.7732, 2.0608, 8.3331], [10.1683, -0.4201, 8.9658], [8.3195, -3.9245, 9.7476], [6.4708, 3.9244, 6.5], [4.622, 0.4201, 7.2818], [12.0171, -2.0608, 7.9145], [6.4708, 2.0608, 8.3331], [13.8659, -0.4201, 8.9658], [4.622, 3.0843, 9.7476], [10.1683, 3.9244, 6.5], [8.3195, 0.4201, 7.2818], [8.3195, 4.948, 7.9145], [10.1683, 2.0608, 8.3331], [2.7732, -0.4201, 8.9658], [8.3195, 3.0843, 9.7476], [6.4708, -3.0844, 6.5], [12.0171, 0.4201, 7.2818], [4.622, -2.0608, 7.9145], [6.4708, -4.948, 8.3331], [6.4708, -0.4201, 8.9658], [4.622, -3.9245, 9.7476], [10.1576, -0.8257, 11.6163], [8.3205, -4.1883, 12.2652], [0.893, 0.871, 14.3831], [13.8587, -0.8046, 11.5943], [4.6122, 2.7465, 12.0886], [6.442, 4.4107, 14.529], [4.6575, 0.8002, 14.4611], [2.7852, -0.8, 11.5906], [8.3217, 2.7639, 12.0791], [2.8368, -2.6548, 14.4441], [8.3134, 0.9552, 14.4144], [6.4713, -0.8006, 11.6171], [4.6356, -4.2622, 12.0524], [8.4014, -1.4439, 14.9286], [12.0184, 0.8522, 14.4452], [8.321, -1.4335, 10.2821], [2.7891, 1.4748, 10.7968], [10.1495, -3.0938, 11.4315], [0.9338, 0.4616, 12.1086], [8.28, -1.8881, 12.6511], [2.7567, 1.9388, 13.3319], [10.1207, -0.3478, 13.8373], [7.3939, -3.3543, 14.3434], [10.0006, -2.7822, 14.0434], [12.0042, -1.4467, 10.3422], [6.4641, 1.464, 10.7861], [6.4759, 3.9188, 11.3969], [4.6363, 0.4423, 12.1582], [12.0476, -2.0309, 12.7809], [6.4749, 1.9368, 13.3012], [13.8392, -0.4456, 13.8201], [4.6232, 3.0935, 14.4167], [11.9154, -1.4033, 15.0444], [8.3217, 5.5675, 10.3383], [10.1747, 1.4759, 10.7967], [10.1702, 3.9361, 11.4082], [8.3289, 0.4921, 12.1331], [8.3182, 5.0092, 12.7717], [10.2139, 2.0872, 13.3474], [2.796, -0.4108, 13.8082], [8.3001, 3.1895, 14.4234], [8.3441, 5.6561, 15.0857], [4.6312, -1.4445, 10.3384], [6.4581, -5.5531, 10.7634], [6.481, -3.0976, 11.4154], [11.9897, 0.4295, 12.1451], [4.6199, -2.0005, 12.7787], [6.4521, -5.1675, 13.2042], [6.5479, -0.5121, 13.8844], [4.8397, -3.8431, 14.3534], [4.6611, -1.4103, 15.079]]}}}, "across [010]": {"the hops in one period of r²SCAN's route, each in some orientation and sense": [9, 8], "limiting hop": {"r²SCAN": 9, "PBEsol": 9, "RPBE": 9}, "migration barrier, eV": {"r²SCAN": 2.64, "PBEsol": 2.67, "RPBE": 2.24, "spread": "0.43 eV, or 17% of their mean size"}, "form 1 isn't on this route, whose barrier from its own lowest form is, in eV": {"r²SCAN": 2.37, "PBEsol": 2.47, "RPBE": 2.17}, "activation energy, with its formation, eV": {"r²SCAN": 4.08, "PBEsol": 4.19, "RPBE": 3.6, "spread": "0.59 eV, or 15% of their mean size"}, "rates": {"r²SCAN unstable mode, i THz": 3.2, "r²SCAN Vineyard prefactor from form 1, in the fixed cell, THz": 420.0, "log10 of the passages over one such saddle each way, per second, over the number of defects in the lowest form": {"100 °C": {"r²SCAN": -21.0, "PBEsol": -21.5, "RPBE": -15.7, "spread": 5.8}, "300 °C": {"r²SCAN": -8.6, "PBEsol": -8.9, "RPBE": -5.1, "spread": 3.8}, "400 °C": {"r²SCAN": -5.1, "PBEsol": -5.4, "RPBE": -2.2, "spread": 3.2}}}, "log10 of the defect's own diffusion coefficient at 300 °C, in cm²/s": {"r²SCAN": -22.6, "PBEsol": -23.2, "RPBE": -19.7}, "log10 of δD, in cm³/s": {"100 °C": {"r²SCAN": -62.8, "PBEsol": -64.3, "RPBE": -56.4, "spread": 7.9}, "300 °C": {"r²SCAN": -43.5, "PBEsol": -44.6, "RPBE": -39.4, "spread": 5.2}, "400 °C": {"r²SCAN": -38.2, "PBEsol": -39.1, "RPBE": -34.7, "spread": 4.4}}, "limiting saddle, in r²SCAN": {"moving atoms": [{"element": "Si", "off the straight line": 1.27, "neighbours": {"Ni": "1 at 2.19, 1 at 2.21, 1 at 2.27", "Si": "1 at 2.60"}, "Bader charge": 0.37}], "structure": {"elements, in order": "Si16Ni24Si15Ni36", "positions": [[10.1683, -0.8016, 6.6928], [8.3195, -4.306, 7.089], [10.1683, -2.7029, 9.1586], [0.9244, 0.8015, 9.5548], [13.8659, -0.8016, 6.6928], [4.622, 2.7028, 7.089], [6.4708, 4.3059, 9.1586], [4.622, 0.8015, 9.5548], [2.7732, -0.8016, 6.6928], [8.3195, 2.7028, 7.089], [10.1683, 4.3059, 9.1586], [8.3195, 0.8015, 9.5548], [6.4708, -0.8016, 6.6928], [4.622, -4.306, 7.089], [6.4708, -2.7029, 9.1586], [12.0171, 0.8015, 9.5548], [10.1683, -3.0844, 6.5], [0.9244, 0.4201, 7.2818], [8.3195, -2.0608, 7.9145], [2.7732, 2.0608, 8.3331], [10.1683, -0.4201, 8.9658], [8.3195, -3.9245, 9.7476], [6.4708, 3.9244, 6.5], [4.622, 0.4201, 7.2818], [12.0171, -2.0608, 7.9145], [6.4708, 2.0608, 8.3331], [13.8659, -0.4201, 8.9658], [4.622, 3.0843, 9.7476], [10.1683, 3.9244, 6.5], [8.3195, 0.4201, 7.2818], [8.3195, 4.948, 7.9145], [10.1683, 2.0608, 8.3331], [2.7732, -0.4201, 8.9658], [8.3195, 3.0843, 9.7476], [6.4708, -3.0844, 6.5], [12.0171, 0.4201, 7.2818], [4.622, -2.0608, 7.9145], [6.4708, -4.948, 8.3331], [6.4708, -0.4201, 8.9658], [4.622, -3.9245, 9.7476], [10.1632, -0.8194, 11.626], [8.3038, -4.2632, 12.069], [10.1145, -4.5928, 15.3727], [13.8831, -0.7929, 11.6003], [4.6121, 2.7665, 12.0606], [6.4739, 4.368, 14.398], [4.5918, 0.8336, 14.5161], [2.764, -0.7768, 11.7235], [8.3404, 2.7426, 12.0678], [2.7921, -2.5538, 14.4467], [8.3608, 0.8078, 14.4629], [6.4622, -0.7987, 11.6142], [4.6239, -4.2606, 12.0721], [6.4539, -2.596, 14.4923], [12.058, 0.8037, 14.4382], [8.3194, -1.4401, 10.3383], [2.774, 1.4395, 10.7541], [10.1567, -3.0718, 11.4045], [0.9045, 0.4732, 12.234], [8.2523, -1.9901, 12.7751], [2.7631, 1.9719, 13.1478], [10.1926, -0.4695, 13.8236], [8.3564, -3.8143, 14.3252], [8.3419, -1.3831, 15.0847], [12.0173, -1.4504, 10.3462], [6.4672, 1.4698, 10.7959], [6.4913, 3.9343, 11.4067], [4.6295, 0.4662, 12.2007], [12.0607, -2.0155, 12.7881], [6.4743, 2.0572, 13.3127], [13.911, -0.3962, 13.7932], [4.5619, 3.152, 14.4102], [12.0399, -1.3912, 15.0857], [8.345, 5.5775, 10.3678], [10.1603, 1.4676, 10.7924], [10.1768, 3.947, 11.4129], [8.317, 0.449, 12.1573], [8.3438, 5.0099, 12.8045], [10.1927, 1.9363, 13.2922], [2.6585, -0.307, 13.9434], [8.3787, 3.0982, 14.4166], [8.2833, 5.5237, 15.122], [4.5966, -1.4239, 10.3654], [6.4792, -5.5391, 10.7949], [6.4604, -3.0716, 11.3808], [12.0178, 0.4398, 12.1304], [4.6401, -2.0216, 12.7982], [6.4351, -4.9809, 13.2886], [6.4763, -0.3546, 13.8369], [4.5982, -3.8882, 14.4467], [4.6144, -1.3615, 15.1085]]}}}}, "for reference, copper's vacancy on (111), calculated alike": {"migration barrier, eV": {"r²SCAN": 0.74, "PBEsol": 0.75, "RPBE": 0.63}, "activation energy, with its formation, eV": {"r²SCAN": 1.61, "PBEsol": 1.68, "RPBE": 1.35}}, "doubts": ["Some of these results are doubtful; see the notes after them."], "notes_on_the_results": {"doubts": ["The search found other magnetic states, lower by up to 0.13 eV in r²SCAN. Their energies are used, but their structures weren't relaxed again. r²SCAN tends to overstate metals' magnetism."]}, "run_times": ["r²SCAN relaxation of the crystal, and its stresses in each functional, in the DFT code (12 atoms): 153 s on 16 vCPUs (AMD EPYC).", "r²SCAN relaxation of the clean face in the DFT code (23 atoms): 31 s on 16 vCPUs (AMD EPYC).", "r²SCAN relaxation (92 atoms): 49 s on 16 vCPUs (AMD EPYC).", "r²SCAN single point, with a search for lower electronic states, in the DFT code, 20 runs (91 to 92 atoms): 26 to 73 s each on one H200.", "PBEsol single point, with a search for lower electronic states, in the DFT code, 20 runs (91 to 92 atoms): 13 to 24 s each on one H200.", "RPBE single point, with a search for lower electronic states, in the DFT code, 20 runs (91 to 92 atoms): 15 to 22 s each on one H200.", "r²SCAN vibrations in the DFT code, 4 runs (91 to 92 atoms): 80 to 526 s each on one H200.", "search for forms and paths on a learned potential (91 atoms): 1,275 s on 16 vCPUs (Intel Xeon).", "r²SCAN single points on proposed structures in the DFT code, 8 runs (91 atoms): 10 to 26 s each on one H200.", "r²SCAN relaxation, 11 runs (91 atoms): 9 to 18 s each on one H200.", "r²SCAN climbing-image elastic band in the DFT code, 10 runs (91 atoms): 31 to 53 s each on one H200."]}